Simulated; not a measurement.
{"formula": "SrNiZnGa", "space_group": "R3m", "property": "relaxed structure and formation energy", "method": {"name": "r²SCAN", "program": "dft", "known_error": "On alloys and other crystals with few anions or none in our tests, it missed measured formation enthalpies by 0.05 eV per atom and volumes by 1.5% on average. Its competing phases and elements may have used any of our builds. Put on one zero, their energies agreed within 0.13 meV per atom in nine of ten, but about one magnetic run in fifty ended in another state."}, "notes": ["A learned potential took the relaxation's first steps, and DFT finished it. No distortion of lower symmetry was looked for, except any that an order of spins or orbitals brings, so the crystal may be unstable against one.", "The hull is built from a list of measured and predicted phases of these elements, in the same method. Most of those were relaxed by a learned potential and then loosely by DFT, which in a few left the potential's cell as it was.", "In our tests the cohesive energies of 22 transition metals missed by 0.4 eV per atom on average, and a compound carries its elements' errors in proportion.", "The states at the Fermi level are averaged over about 0.1 eV.", "Our list of phases has no other structure of this formula, so none was compared."], "structure": {"cell": {"a": 4.224, "c": 16.293}, "sites": [["Sr", "3a", 0, 0, 0], ["Ni", "3a", 0, 0, 0.1852], ["Zn", "3a", 0, 0, 0.8105], ["Ga", "3a", 0, 0, 0.5192]], "relaxed_in": "r²SCAN", "before_relaxation": {"source": "a calculated one from the Alexandria database", "space_group": "R3m", "cell": {"a": 4.269, "c": 16.409}, "sites": [["Sr", "3a", 0, 0, 0], ["Ni", "3a", 0, 0, 0.1866], ["Zn", "3a", 0, 0, 0.8083], ["Ga", "3a", 0, 0, 0.5225]]}}, "values": {"formation_energy_eV_per_atom": -0.355, "energy_above_hull_meV_per_atom": 36, "cohesive_energy_eV_per_atom": 3.04, "band_gap_eV": 0.0, "states_at_fermi_level_per_eV_per_atom": 0.46, "unenhanced_sommerfeld_coefficient_mJ_per_K2_per_mol_of_atoms": 1.07, "density_g_per_cm3": 5.57, "volume_Å3_per_atom": 20.98, "magnetic_order": "none", "dimensions_of_bonding": 3, "is_polar": true, "nearest_neighbours_Å": {"Ni–Ga": 2.44, "Ni–Zn": 2.53, "Sr–Ni": 3.02}, "neighbours": {"Sr": "4 Ni (1 at 3.02 and 3 at 3.43 Å), 4 Zn (1 at 3.09 and 3 at 3.38 Å) and 3 Ga at 3.42 Å", "Ni": "3 Ga at 2.44 Å, 3 Zn at 2.53 Å and 4 Sr (1 at 3.02 and 3 at 3.43 Å)", "Zn": "3 Ni at 2.53 Å, 3 Ga at 2.53 Å and 4 Sr (1 at 3.09 and 3 at 3.38 Å)", "Ga": "3 Ni at 2.44 Å, 3 Zn at 2.53 Å and 3 Sr at 3.42 Å"}, "lowest_mixture_of_other_formulas": [{"formula": "SrNi2Zn3", "space_group": "Cmcm", "share_of_atoms": 0.5, "formation_energy_eV_per_atom": -0.267, "structure_is_from": "OQMD"}, {"formula": "Sr3Ni3Ga4", "space_group": "R3m", "share_of_atoms": 0.278, "formation_energy_eV_per_atom": -0.466, "structure_is_from": "OQMD"}, {"formula": "SrGa2", "space_group": "P6/mmm", "share_of_atoms": 0.176, "formation_energy_eV_per_atom": -0.602, "structure_is_from": "the Materials Project"}, {"formula": "Sr8Ga7", "space_group": "P2_13", "share_of_atoms": 0.046, "formation_energy_eV_per_atom": -0.481, "structure_is_from": "the Materials Project"}], "energy_above_that_mixture_meV_per_atom": 36}, "notes_on_the_results": {"notes": ["The formation energy is relative to fcc Sr (ferromagnetic in r²SCAN, unlike the real metal; the moments lower that metal by about 8 meV per Sr atom), ferromagnetic fcc Ni, hcp Zn and α-Ga.", "No lower state came from starting with parallel or opposed spins."]}, "run_times": {"relaxation_and_ground_state": ["The learned potential PET-OMat, first guess at the structure, which DFT may not use (4 atoms): 7 s on 4 vCPUs (AMD EPYC).", "r²SCAN single point, 7 runs: from 6 s (4 atoms, 500 k-points, light settings) to 20 s (8 atoms, 392 k-points, spin-polarised, light settings) on 4 vCPUs (AMD EPYC), summing to 94 s.", "r²SCAN single point, 2 runs (8 atoms, spin-polarised, light settings): 11 s (250 k-points) and 13 s (392 k-points) on 16 vCPUs (AMD EPYC).", "r²SCAN relaxation (4 atoms, 500 k-points, 5 steps): 17 s on 4 vCPUs (AMD EPYC).", "r²SCAN relaxation (4 atoms, 2,560 k-points, 5 steps): 17 s on 16 vCPUs (AMD EPYC).", "r²SCAN single point with band energies (4 atoms, 675 k-points, bands at 264 k-points): 24 s on 4 vCPUs (AMD EPYC).", "Together these used 20 vCPU-minutes."]}}